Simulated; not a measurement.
{"material": "amorphous Sn₄₁In₃₃Al₂₆ oxide", "family": "amorphous oxide semiconductors", "design": {"base": "Sn", "second": "In", "second_percent": 33, "third": "Al", "third_percent": 26, "fourth": null, "fourth_percent": 0}, "nominal_atomic_percent": {"Al": 9.61, "In": 12.2, "O": 63.03, "Sn": 15.16}, "method": "One cell of this glass, which learned potentials quenched from the melt and DFT then relaxed. One cell's values scatter about the glass's. Springs kept the hot anions from pairing. So fast a quench leaves more disorder than a real glass has, and the composition may really crystallise or unmix. VASP then calculated the cells in r²SCAN+rVV10 at one k-point, without spin. A cell counts as relaxed if no force is over 0.15 eV/Å. A learned potential proposes how the ions follow a strain or a field, and directions in which it slides are pinned. That can leave one cell's modulus a fifth too high. The moduli are Voigt's averages, an upper bound. Neighbours are counted within 1.32 times the cation's usual distance to its three nearest anions, and their means are over the cations. The mean bond length averages each kind of bond's median. The formation energy is from the elements' crystals and molecules, whose runs had their own cutoff and k-meshes, with no correction. The electrons' responses are plain r²SCAN's. ε∞ is from our DFT code, by perturbation theory on a 3×3×3 mesh, with the cells as VASP had relaxed them. The ions' part of κ is VASP's, with Born charges from a finite field at one k-point. The spectrum is VASP's, of independent electrons on a 3×3×3 mesh, with the empty bands raised by HSE06's shift. Tauc's line is fitted where α is 30,000 to 200,000 per cm, and no gap is given where it ends well below the cells' lowest transitions. The index is at 633 nm, from our DFT code's ε∞, with that spectrum's dispersion.", "check_against_measurements": {"summary": "Against measurements on dense films and bulk glasses of oxides and oxynitrides, this method's mean error, and its root-mean-square error in a change, were: density 1% low and 5% (45 cases); Young's modulus 18% low and 21% (29 cases); index 1% high and 3% (34 cases); dielectric constant κ 3% low and 37% (76 cases); Tauc gap 13% low and 23% (31 cases, and 1 with no value). Over amorphous materials of all sorts, they were 1% high and 2% for 50 bond lengths, and 1% high and 13% for 53 coordination numbers. No formation energy or thermal conductivity was compared. Those cases had ε∞ from VASP's finite field at one k-point, so the index and κ with our DFT code's ε∞ haven't been compared with measurements.", "properties": {"density": {"bar": "met", "least_change_taken_as_resolved": "12%"}, "Young's modulus": {"bar": "missed, with an error in a change of 21% (23% among films), against a bar of 11% and 64% for predicting no change", "least_change_taken_as_resolved": "26%"}, "refractive index": {"bar": "missed, with an error in a change of 4.1% among films, against a bar of 3.5% and 19% for predicting no change", "least_change_taken_as_resolved": "7%"}, "dielectric constant κ": {"bar": "missed, with an error in a change of 37% (45% among films), against a bar of 15% and 90% for predicting no change", "least_change_taken_as_resolved": "57%"}, "mean bond length": {"bar": "missed, with an error in a change of 2.7% among films, against a bar of 2% and 22% for predicting no change", "least_change_taken_as_resolved": "4%"}, "mean coordination number": {"bar": "missed, with an error in a change of 13% (15% among films), against a bar of 10% and 69% for predicting no change", "least_change_taken_as_resolved": "17%"}}}, "atoms_in_the_cell": {"Al": 10, "In": 12, "O": 63, "Sn": 15}, "density_g_per_cm3": 5.941, "youngs_modulus_gpa": 141.37, "mean_coordination": 5.622, "mean_bond_length_angstrom": 2.056, "formation_energy_ev_per_atom": -2.126, "static_dielectric_constant": 12.731, "refractive_index": 2.023, "tauc_gap_ev": 2.778, "bulk_modulus_gpa": 126.495, "shear_modulus_gpa": 53.805, "electronic_dielectric_constant": 3.926, "hse06_gap_between_levels_at_gamma_ev": 2.393, "failures": [], "structure_from_the_learned_potential": {"cubic_cell_side_angstrom": 10.751, "positions_angstrom": {"Al": [[3.169, 0.713, 8.973], [1.209, 8.58, 8.519], [0.942, 1.807, 0.45], [6.73, 7.163, 10.325], [6.001, 4.31, 9.623], [0.694, 0.135, 7.246], [7.956, 9.066, 1.427], [9.965, 8.071, 3.438], [8.293, 7.323, 5.921], [9.978, 6.861, 0.292]], "In": [[1.421, 6.074, 5.43], [0.027, 4.538, 2.148], [6.553, 9.004, 4.47], [3.229, 4.54, 0.291], [0.358, 9.581, 1.011], [4.937, 6.479, 5.523], [2.958, 9.143, 5.57], [7.724, 1.285, 7.221], [5.33, 1.178, 4.979], [3.224, 6.323, 8.13], [9.128, 4.997, 7.307], [5.655, 6.194, 2.053]], "O": [[10.379, 4.162, 8.799], [0.476, 4.4, 6.354], [10.039, 2.597, 0.643], [10.421, 9.603, 7.816], [1.909, 1.99, 9.719], [7.529, 9.921, 7.811], [3.086, 2.394, 7.583], [8.67, 8.323, 4.553], [4.767, 3.228, 10.552], [8.426, 7.126, 9.889], [6.873, 7.702, 1.215], [9.393, 5.228, 0.665], [3.64, 6.596, 1.186], [5.766, 5.762, 10.622], [8.507, 1.835, 9.121], [4.663, 0.072, 8.28], [1.382, 2.323, 4.165], [3.287, 5.255, 6.23], [1.504, 7.436, 7.114], [6.639, 7.814, 6.338], [5.915, 4.641, 5.543], [2.0, 10.271, 8.243], [4.354, 1.733, 2.387], [6.776, 2.34, 3.747], [9.477, 8.007, 1.678], [10.75, 8.165, 9.93], [2.865, 7.409, 4.373], [1.957, 4.985, 3.457], [0.821, 6.288, 1.138], [4.824, 9.281, 1.598], [4.926, 4.835, 8.254], [7.351, 0.265, 5.191], [9.318, 10.623, 1.862], [9.897, 1.028, 4.368], [4.963, 9.942, 5.603], [0.281, 1.833, 7.071], [2.648, 7.862, 9.418], [1.505, 0.72, 1.819], [3.024, 10.548, 3.822], [3.332, 10.592, 10.582], [9.209, 7.206, 7.381], [7.121, 9.896, 2.762], [7.63, 4.575, 8.685], [0.416, 9.304, 3.229], [0.232, 6.713, 3.78], [8.593, 3.039, 6.113], [2.226, 4.857, 9.23], [7.369, 1.44, 1.462], [5.558, 8.208, 9.457], [1.776, 3.324, 1.392], [2.231, 8.773, 1.444], [5.683, 7.232, 3.816], [7.118, 3.511, 0.075], [4.414, 4.307, 2.24], [3.988, 2.745, 4.901], [6.984, 4.637, 2.594], [9.573, 3.761, 3.691], [1.263, 10.331, 5.698], [5.889, 2.107, 6.801], [4.144, 7.901, 6.949], [0.006, 0.351, 10.422], [8.476, 5.664, 5.414], [8.168, 9.716, 10.481]], "Sn": [[5.584, 9.242, 7.634], [1.376, 3.291, 8.215], [5.966, 2.964, 1.627], [7.572, 4.139, 4.451], [8.91, 3.791, 10.104], [2.077, 7.005, 2.533], [8.141, 0.797, 3.319], [3.875, 8.523, 0.033], [4.521, 3.581, 6.723], [8.943, 8.73, 8.773], [10.467, 2.811, 5.275], [2.987, 3.241, 3.23], [3.504, 10.726, 1.867], [1.031, 0.325, 3.841], [8.817, 0.863, 0.1]]}}, "structure_relaxed_by_dft": {"cubic_cell_side_angstrom": 10.743, "positions_angstrom": {"Al": [[3.177, 0.731, 8.964], [1.213, 8.579, 8.519], [0.943, 1.807, 0.448], [6.727, 7.145, 10.317], [5.989, 4.302, 9.608], [0.694, 0.136, 7.241], [7.946, 9.06, 1.428], [9.96, 8.056, 3.434], [8.291, 7.32, 5.916], [9.968, 6.858, 0.295]], "In": [[1.421, 6.069, 5.425], [0.027, 4.53, 2.147], [6.54, 9.001, 4.467], [3.224, 4.538, 0.285], [0.361, 9.567, 1.004], [4.941, 6.476, 5.536], [2.951, 9.138, 5.573], [7.711, 1.289, 7.215], [5.313, 1.169, 4.959], [3.222, 6.323, 8.129], [9.13, 4.992, 7.302], [5.647, 6.186, 2.064]], "O": [[10.369, 4.152, 8.796], [0.477, 4.393, 6.345], [10.035, 2.597, 0.645], [10.419, 9.601, 7.824], [1.907, 1.995, 9.711], [7.525, 9.917, 7.813], [3.088, 2.382, 7.583], [8.662, 8.318, 4.543], [4.754, 3.218, 10.538], [8.422, 7.114, 9.884], [6.868, 7.688, 1.215], [9.39, 5.222, 0.662], [3.639, 6.593, 1.185], [5.749, 5.753, 10.611], [8.504, 1.832, 9.111], [4.697, 0.088, 8.313], [1.374, 2.32, 4.15], [3.278, 5.248, 6.228], [1.5, 7.436, 7.112], [6.641, 7.808, 6.339], [5.898, 4.632, 5.516], [2.018, 10.267, 8.225], [4.353, 1.731, 2.379], [6.763, 2.336, 3.744], [9.466, 8.0, 1.676], [0.002, 8.156, 9.926], [2.854, 7.413, 4.376], [1.968, 4.986, 3.455], [0.819, 6.288, 1.141], [4.836, 9.29, 1.597], [4.919, 4.83, 8.241], [7.348, 0.255, 5.191], [9.308, 10.602, 1.864], [9.888, 1.024, 4.36], [4.952, 9.936, 5.614], [0.279, 1.831, 7.065], [2.649, 7.863, 9.418], [1.497, 0.723, 1.818], [3.032, 10.544, 3.817], [3.325, 10.595, 10.574], [9.207, 7.199, 7.378], [7.103, 9.896, 2.756], [7.618, 4.575, 8.671], [0.425, 9.285, 3.229], [0.218, 6.688, 3.782], [8.585, 3.035, 6.107], [2.219, 4.853, 9.216], [7.376, 1.447, 1.463], [5.563, 8.199, 9.451], [1.776, 3.316, 1.39], [2.237, 8.773, 1.443], [5.658, 7.24, 3.818], [7.108, 3.506, 0.071], [4.418, 4.303, 2.247], [3.959, 2.731, 4.903], [6.991, 4.641, 2.593], [9.562, 3.747, 3.682], [1.262, 10.332, 5.69], [5.88, 2.107, 6.777], [4.143, 7.897, 6.958], [0.008, 0.353, 10.411], [8.461, 5.661, 5.409], [8.167, 9.708, 10.474]], "Sn": [[5.583, 9.244, 7.635], [1.372, 3.288, 8.204], [5.965, 2.963, 1.628], [7.565, 4.13, 4.448], [8.898, 3.788, 10.097], [2.085, 7.003, 2.532], [8.135, 0.795, 3.32], [3.886, 8.525, 0.036], [4.513, 3.577, 6.708], [8.934, 8.722, 8.764], [10.459, 2.805, 5.267], [2.984, 3.236, 3.225], [3.498, 10.72, 1.86], [1.03, 0.321, 3.834], [8.814, 0.866, 0.099]]}}, "run_times": ["r²SCAN response to a field in our DFT code, 4 runs (100 to 103 atoms): 25 to 30 s each on one H100."]}